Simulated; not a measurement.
{"title": "Sc in place of Ga, by its depth in H-covered GaN(0001)", "sort": "surface segregation", "process": "epitaxy on GaN from the vapour, or its doping, pretreatment or contamination", "equation": "Sc (deep) + Ga (shallow) → Sc (shallow) + Ga (deep)", "surface": "H-covered GaN(0001): the face that ends in Ga. Three top atoms in four bear H.", "series": [{"series": "surface segregation, as the dopant changes (its sublattice: cation sites; crystal: GaN; face: (0001); cover: H; with one top atom in four uncovered)", "what_changes": "the dopant", "here": "Sc"}, {"series": "surface segregation, as the crystal changes (dopant: Sc; its sublattice: cation sites; face: (0001); cover: H; with one top atom in four uncovered)", "what_changes": "the crystal", "here": "GaN"}, {"series": "surface segregation, as the face changes (dopant: Sc; its sublattice: cation sites; crystal: GaN; cover: H)", "what_changes": "the face", "here": "(0001), with one top atom in four uncovered"}], "method": {"slab": "The slab has 10 atomic layers, and was built at the bulk's r²SCAN+rVV10 lattice constants. Its lowest two layers are held, as is the underside's ending of H on three dangling bonds in four and BF₃ on the fourth. The top's reconstruction and cover were chosen, and weren't tested against others. The dopant was relaxed from the lattice's sites. No other form, such as an interstitial, was searched for. For this record DFT relaxed all but the 45 held atoms of the slab's 150 (Ga₅₉ScB₃N₆₀H₁₈F₉), in a periodic cell of 11.01 by 11.01 Å at 120° (1.05 nm²) that is 27.5 Å high.", "dft": "Plane-wave PAW DFT in our DFT code, with a cutoff of 570 eV (around which the plane waves fade out), a 2×2 mesh of k-points shifted from Γ by 0.5 and 0.5 of a step, Gaussian smearing of 0.02 eV and a dipole correction. Structures were converged on r²SCAN+rVV10's own forces, to 0.03 eV/Å unless a doubt says otherwise, by our optimiser, in which a learned potential only chooses the next point. Each energy is then a single point with a search for lower electronic states, magnetic ones included. The values in HSE06-D3(BJ), rev-vdW-DF2, RPBE and ωB97M-V are such single points on r²SCAN+rVV10's structures, and not those methods' own minima or saddles. RPBE has no dispersion term, so can put a state that dispersion binds, as it does a large adsorbed molecule, far too high.", "search": "Each slab was relaxed by DFT from the built lattice, with no search for rebuilt forms, so a lower form may exist."}, "known_errors": ["This sort of step missed our check against measurements. Against 6 measured segregation enthalpies on Si(001) and Ge(001), r²SCAN+rVV10 was off by 0.29 eV on average (53% of their mean size), and too low in 4. On the same structures the error was 0.30 eV (53%) in HSE06-D3(BJ), 0.26 eV (47%) in rev-vdW-DF2, 0.28 eV (51%) in RPBE. Of 9 differences over 0.3 eV between those cases, r²SCAN+rVV10 had the right sign in 8, and was off by 0.39 eV (72%) on average. The references are all one laboratory's, from growth that may not have reached equilibrium, and no compound was checked.", "On our structures, mostly of non-metals, VASP's single points repeated 133 of r²SCAN+rVV10's barriers to 0.008 eV on average (1% of their mean size), and 159 reaction energies to 0.012 eV (1%). A finer k-mesh moved such values by under 0.01 eV on average (under 1%), and by 0.17 eV at most.", "Segregation energies can depend more on the k-mesh than that average, where the dopant gives a carrier. A dopant can also give its carrier to the surface's own states, and its energy then needn't have levelled off by the deep reference's layer.", "Energies are electronic ones, extrapolated to no smearing, with no zero-point, thermal or entropy terms and no spin–orbit coupling. They hold for this slab and coverage, and the slab's size wasn't varied for this case."], "values": [{"quantity": "segregation energy to the top atomic layer (a covered site)", "definition": "The neutral slab's energy with the Sc atom there, less that with it in the fifth atomic layer, so it's negative where the shallower site is favoured. There is one Sc atom to 105 Å² of the face, so neither state is the dilute bulk's. Where a layer has several such sites, the lowest counts. In a covered site the Sc atom starts bonded to that site's H.", "eV": {"r²SCAN+rVV10": 0.82, "HSE06-D3(BJ)": 0.86, "rev-vdW-DF2": 0.82, "RPBE": 0.81, "ωB97M-V": 0.71}, "agreement": "The slab's 4 methods with dispersion agree on the sign, and span 0.15 eV, or 18% of r²SCAN+rVV10's value. RPBE, without dispersion, has the same sign as r²SCAN+rVV10."}, {"quantity": "segregation energy to the top atomic layer (a threefold site)", "definition": "As for the value before, at this site.", "eV": {"r²SCAN+rVV10": -0.37, "HSE06-D3(BJ)": -0.22, "rev-vdW-DF2": -0.3, "RPBE": -0.31, "ωB97M-V": -0.31}, "agreement": "The slab's 4 methods with dispersion agree on the sign, and span 0.15 eV, or 41% of r²SCAN+rVV10's value. RPBE, without dispersion, has the same sign as r²SCAN+rVV10."}, {"quantity": "segregation energy to the third atomic layer", "definition": "As for the value before, at this site.", "eV": {"r²SCAN+rVV10": 0.04, "HSE06-D3(BJ)": 0.07, "rev-vdW-DF2": 0.02, "RPBE": 0.02, "ωB97M-V": 0.05}, "agreement": "The slab's 4 methods with dispersion agree on the sign, and span 0.05 eV."}], "states": {"about": "All of these are r²SCAN+rVV10's, unless a key names another method. An atom's number is its place in the cell, and a bonded neighbour is any atom within about 1.3 times the sum of the covalent radii, which at a saddle can be a mere contact. A slab's gap and edges are those of the whole thin slab at its k-points, surface states and underside included, so they aren't the material's own. Those points omit Γ, so they can overstate even the slab's gap, and serve only to compare states. The dipole is the whole cell's, and is positive where its positive end is on top.", "each": [{"state": "Sc in the top atomic layer (a covered site)", "formula": "Ga₅₉ScB₃N₆₀H₁₈F₉", "forms_relaxed_by_dft": 1, "bonded_neighbours_Å": {"Sc6": "H149 1.84, N17 2.08, N20 2.09, N16 2.10"}, "bader_charges_e": {"Sc6": 1.89}, "gap_eV": {"r²SCAN+rVV10": 2.43, "HSE06-D3(BJ)": 3.33}, "band_edges_from_the_vacuum_eV": {"r²SCAN+rVV10": {"highest_filled": -6.72, "lowest_empty": -4.29}, "HSE06-D3(BJ)": {"highest_filled": -7.24, "lowest_empty": -3.92}}, "dipole_e_Å": 0.43, "positions_Å": "Sc6 3.66 3.18 19.23; N16 4.63 1.54 18.37; N17 1.77 3.18 18.36; N20 4.63 4.82 18.36; H149 3.55 3.20 21.07"}, {"state": "Sc in the top atomic layer (a threefold site)", "formula": "Ga₅₉ScB₃N₆₀H₁₈F₉", "forms_relaxed_by_dft": 1, "bonded_neighbours_Å": {"Sc1": "N16 2.04, N23 2.04, N13 2.04"}, "bader_charges_e": {"Sc1": 1.9}, "gap_eV": {"r²SCAN+rVV10": 3.23, "HSE06-D3(BJ)": 4.11}, "band_edges_from_the_vacuum_eV": {"r²SCAN+rVV10": {"highest_filled": -6.78, "lowest_empty": -3.55}, "HSE06-D3(BJ)": {"highest_filled": -7.29, "lowest_empty": -3.17}}, "dipole_e_Å": 0.85, "positions_Å": "Sc1 3.67 0.00 19.21; N13 1.82 0.00 18.34; N16 4.59 1.60 18.34; N23 4.59 -1.60 18.34"}, {"state": "Sc in the third atomic layer", "formula": "Ga₅₉ScB₃N₆₀H₁₈F₉", "forms_relaxed_by_dft": 2, "bonded_neighbours_Å": {"Sc28": "N42 2.05, N40 2.05, N37 2.07, N16 2.10"}, "bader_charges_e": {"Sc28": 1.89}, "gap_eV": {"r²SCAN+rVV10": 3.17, "HSE06-D3(BJ)": 4.06}, "band_edges_from_the_vacuum_eV": {"r²SCAN+rVV10": {"highest_filled": -7.16, "lowest_empty": -3.99}, "HSE06-D3(BJ)": {"highest_filled": -7.69, "lowest_empty": -3.62}}, "dipole_e_Å": 0.6, "positions_Å": "N16 4.58 1.58 18.52; Sc28 4.61 1.62 16.42; N37 3.62 -0.07 15.77; N40 6.53 1.58 15.72; N42 3.61 3.27 15.72"}, {"state": "Sc in the fifth atomic layer", "formula": "Ga₅₉ScB₃N₆₀H₁₈F₉", "forms_relaxed_by_dft": 2, "bonded_neighbours_Å": {"Sc49": "N61 2.06, N64 2.06, N71 2.06, N37 2.09"}, "bader_charges_e": {"Sc49": 1.9}, "gap_eV": {"r²SCAN+rVV10": 3.16, "HSE06-D3(BJ)": 4.05}, "band_edges_from_the_vacuum_eV": {"r²SCAN+rVV10": {"highest_filled": -7.18, "lowest_empty": -4.01}, "HSE06-D3(BJ)": {"highest_filled": -7.71, "lowest_empty": -3.66}}, "dipole_e_Å": 0.57, "positions_Å": "N37 3.67 0.00 15.93; Sc49 3.67 0.00 13.84; N61 1.74 0.00 13.14; N64 4.63 1.68 13.15; N71 4.63 -1.68 13.15"}]}, "run_times": ["r²SCAN+rVV10 relaxation in our DFT code, with the learned potential PET-MAD choosing the steps, 6 runs (150 atoms): 171 to 303 s each on 16 vCPUs (AMD EPYC 9755, Intel Xeon 6975P-C).", "r²SCAN+rVV10 single point in our DFT code, with a search for lower electronic states, 6 runs (150 atoms): 204 to 700 s each on 16 vCPUs (AMD EPYC, Intel Xeon).", "rev-vdW-DF2 single point in our DFT code, with a search for lower electronic states, 4 runs (150 atoms): 163 to 481 s each on 16 vCPUs (AMD EPYC, Intel Xeon).", "RPBE single point in our DFT code, with a search for lower electronic states, 4 runs (150 atoms): 142 to 381 s each on 16 vCPUs (Intel Xeon).", "HSE06-D3(BJ) single point in our DFT code, with a search for lower electronic states, 4 runs (150 atoms): 1,228 to 3,489 s each on 16 vCPUs (AMD EPYC, Intel Xeon).", "a run of our DFT code that needed more memory, 4 runs (150 atoms): 1,707 to 2,192 s each on 16 vCPUs (Intel Xeon).", "ωB97M-V single point in our DFT code, with a search for lower electronic states, 4 runs (150 atoms): 2,642 to 5,710 s each on 32 vCPUs (Intel Xeon)."]}